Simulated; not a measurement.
{"formula": "Cu2BeSiS4", "space_group": "I-42m", "property": "band gap under pressure", "method": {"name": "r²SCAN, from cells of slightly less and more volume with the shape and atoms relaxed, at 0 K", "program": "dft", "known_error": "In our tests of r²SCAN on nine mostly stiff crystals without moments, the gap's dE/d ln V was on average 1.0 eV from the measured one and its dE/dP 7 meV per GPa, though a soft crystal's error per GPa can be many times that."}, "notes": ["The remaining notes are on the crystal's structure and ground state.", "r²SCAN puts Cu's and Ag's filled d levels too high, so such a compound's gap is typically 0.6 to 1.1 eV too narrow, and can close."], "caution": "Some of these results are doubtful; see the notes after them.", "structure": {"cell": {"a": 5.005, "c": 10.596}, "sites": [["Cu", "4d", 0, 0.5, 0.25], ["Be", "2a", 0, 0, 0], ["Si", "2b", 0, 0, 0.5], ["S", "8i", 0.2493, 0.2493, 0.1158]], "relaxed_in": "r²SCAN", "starting_structure": "a calculated one, made by putting other elements into a structure from the Materials Project or the Crystallography Open Database and relaxing it with the learned potential PET-OMat"}, "values": {"gap_slope_with_pressure_meV_per_GPa": null, "gap_slope_with_log_volume_eV": null, "least_direct_gap_slope_with_log_volume_eV": -4.11, "hydrostatic_bulk_modulus_GPa": 94.2}, "ground_state": {"method": "r²SCAN", "program": "dft", "energy_above_hull_meV_per_atom": 35, "band_gap_eV": 1.85, "magnetic_order": "none"}, "notes_on_the_results": {"notes": ["With 2% less and more volume (steps of 0.02 in ln V), and the shape and atoms relaxed, the pressure changes by +1.97 and −1.80 GPa, which is a bulk modulus of 94.2 GPa. Each 1% of volume changes a by 0.34% and c by 0.32%.", "The r²SCAN gap changes by −27 meV when squeezed and by −19 meV when stretched. Those make no single slope, as the bottom of the conduction bands moves to another k-point when stretched. The squeezed side alone gives a dE/d ln V of 1.34 eV and the stretched side −0.94, and neither counts as a result.", "The least direct gap changes by +80 meV when squeezed and by −84 meV when stretched, so its dE/d ln V is −4.11 eV and its dE/dP is 43.6 meV per GPa.", "The remaining notes are on the crystal's structure and ground state.", "The crystal lies 35 meV per atom above another structure of this formula, one from our own calculations in space group I-4."]}, "run_times": {"this_property": ["r²SCAN relaxation in a fixed cell, 5 runs (8 atoms, 288 k-points): from 11 s (1 step) to 24 s (3 steps) on 4 vCPUs (AMD EPYC), summing to 82 s.", "r²SCAN single point with band energies, 3 runs (8 atoms, 75 k-points, bands at 21 k-points): 6 to 7 s each on 4 vCPUs (AMD EPYC), summing to 20 s.", "Together these used 6.8 vCPU-minutes."]}}